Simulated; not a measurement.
{"film": "amorphous InGaZnO₄ of low density (4.75 g/cm³)", "defect": "one added H", "series": "Added H atoms in amorphous InGaZnO₄ of low density (4.75 g/cm³), from site to site", "method": "Plane-wave PAW DFT in our DFT code, at the one k-point (¼, ¼, ¼) and at the film's own fixed lattice. r²SCAN found the structures, with the middle of a smooth cutoff at 330 eV in the searches and then at 540 eV. HSE06, DD-PBE0 and HISS are single points at those structures, at 510 eV. DD-PBE0 has 1/ε∞ = 0.337 of exact exchange, by the film's calculated ε∞, and HISS is a double range-separated hybrid. An even number of electrons was relaxed without spin, and then tested for a lower magnetic state in r²SCAN, but in the hybrids only at saddles with a narrow gap. \"HSE06, relaxed\" is no single point, but has each structure converged again in HSE06. At each charge DFT relaxed starting structures about the site, and for a full shell that stayed there a learned potential proposed more. The lowest form at the site was taken, which needn't be the lowest in the cell. Where hops were searched, it then settled, step by step, into any lower minimum that it reaches with its electrons kept, either over less than 0.2 eV or, if that minimum is no hop away, by a way no higher than its lowest hop. Values are for the settled form unless they say otherwise. H was searched throughout one sphere, of radius 3.5 Å about an O, so its forms lie at different places. At +1 it's a hydroxyl. At −1 it was searched as H⁻ on metal, and separately as a hydroxyl beside two electrons that metals trap within 4.2 Å of the H, and a level takes the lower of those in each method unless it says otherwise. That second search mostly began by drawing two metals together as the O between them made way. It had no learned potential, hops or settling, so how fast its form arises is unknown, and charge 0 wasn't started from it. A hop moves an O or H by over 1.5 Å to another site, or changes what an H is bonded to. It keeps any trapped electrons at every minimum and saddle on its way, and in r²SCAN has a barrier back of at least 0.15 eV. Its barrier is r²SCAN's highest saddle over the start, with no zero-point energy or correction for images. Where it has several, those within 0.1 eV of that one were tested too, and some lower ones, as where its prefactor is large. Its rate adds the waiting time over any of them that lengthens the wait by a quarter or more in some method. An untested one may still be the slowest. A rate is along that one way, and counts no time in any minimum but the start. A hop's end may fall further. A single hop may be undone, so these aren't the activation energies of diffusion. Climbing-image nudged elastic bands (NEBs) ran towards the likeliest neighbouring minima. A saddle was sought at each hump, and any that converged was relaxed down both sides, until saddles, or NEBs with no hump, joined the two ends, or a few rounds had run. The lowest hops found are given, with each sort of end in turn. Rates are from harmonic transition-state theory with quantum modes and no thermal expansion, times Skodje and Truhlar's tunnelling factor for a parabolic barrier. A prefactor is one saddle's rate divided by exp(−barrier/kT), so it includes the zero-point energy, which the barrier leaves out. Every method's rate has r²SCAN's prefactor, in which any other mode within 15 cm⁻¹ of zero counts as 15. The modes are the whole cell's, at the lower cutoff. Structures and charges are r²SCAN's. In, Ga and Zn count as bonded to O within 2.65, 2.35 and 2.5 Å, and to H within 2.45, 2.2 and 2.25. A bond to O is broken or made if it passes that by 0.15 Å on both sides. Coordinates are in Å from the O, the vacant site, the H or the middle of two H.", "film's_making": "The film is modelled by 8 cubic, periodic and stoichiometric cells of 168 atoms, with no surface and no hydrogen of their own. A learned potential cooled each from a melt, at 10 K/ps from 1,900 to 700 K, in a swollen box that it then released, which left it less dense, with wider voids. r²SCAN relaxed the cells to zero pressure, though a cube keeps a shear stress of about 1 GPa, and aged them: it put a vacancy (neutral, and +2) or a proton at each O, or a hydride beside each metal atom, relaxed, undid that and relaxed again, and kept any form that was over 0.04 eV lower with no O–O or metal–metal bond. A wider search can still find lower ones. A sputtered or ALD film isn't made so, and its structure may differ.", "known_errors": "At 34 sites r²SCAN's search was repeated with twice the effort and another seed. Of their 50 lowest barriers, 37 stayed within 0.05 eV. The rest moved by a median of 24%, and three several-fold, mostly as the defect began in another form. At the full cutoff and with opposite finite differences, 12 hops' r²SCAN prefactors moved by 0.08 of a decade (root mean square; 20%), but the harmonic approximation itself wasn't tested. Converged again in cells eight times as large, in r²SCAN at the lower cutoff, 61 barriers moved by 0.10 eV (root mean square; 12% of their mean), and most where the defect rearranges the film widely. Nine more had saddles whose filled level lay over r²SCAN's conduction edge or within 0.3 eV of it, and at least four of those ionised. Even with their electrons kept at the defect, the nine fell by 25% on average (17% in HSE06 at those structures), and two by over 75%. At the same structures, 31 r²SCAN barriers differed in VASP by 0.05 eV (root mean square; 6%). Against the RPA at the same structures, 36 barriers of defects with H were on average 12% lower in r²SCAN, and 7 to 8% in HSE06 and DD-PBE0, while HISS's scattered by 12%. For 24 of bare vacancies, the root mean square difference was 5% in HSE06 and DD-PBE0, 10% in r²SCAN and 14% in HISS. ", "lab_check": "We found no measurement of single hops in a film, or of H⁻'s, so only H⁺'s long-range diffusion was tested. For H⁺ in crystalline In₂O₃, HSE06's diffusivity at 450 °C was 6 times the measured one, within our bar of 30 times, but its activation energy was 44% (0.21 eV) too high, which misses our bar of 25%. In amorphous InGaZnO₄, HSE06's diffusivity (a geometric mean of eight cells) was off from four measured ones by a factor of 12 (from the logarithms' root mean square), within the bar of 30, being about 12 times too low at 100 °C and 19 times too high at 400. Its activation energy was 54% (0.44 eV) over the slope through those four, which misses the bar of 25%, and the other methods' were 46 to 68% over. The search was widened after the first comparison, in which HSE06 had a factor of 14 and 61%. The four are from one study, by way of a later paper's figure, of films rich in H whose ratio we took to be 1:1:1, and don't lie on one line: deuterium's slope up to 200 °C is 0.89 eV, and H's from 300 °C is 1.29. In crystalline ZnO, where we set no bar as measured slopes disagree, HSE06's diffusivity at 300 °C was about 85 times two measured ones, which traps may lower. Models of films' anneals and transistors' drift that were built on like calculations have missed their tests against measurements.", "cell": {"atoms": "In24 Ga24 Zn24 O96", "side_Å": 13.98, "film's_density_g/cm³": 4.75}, "site": "cell 8, site 114, an O that was chosen at random, apart from its cell's others", "charges": [{"charge": "+1", "start": {"hydrogen_is": "a hydroxyl", "hydrogen": [{"nearest_O_Å": 0.999, "next_O_Å": 1.68, "between_those_O_Å": 2.67, "nearest_O's_metals": "In at 2.18 Å (5 O), In at 2.26 Å (5 O), In at 2.28 Å (5 O)", "Bader_charge_e": 0.61}]}, "search": "32 relaxations at neighbouring places, 42 NEBs and 55 saddles, after pooling with another search in this cell", "hops": [{"hop": "the proton moves to another O", "saddles_on_the_way": 4, "H_moves_Å": [3.99], "film's_change": {"furthest_move": "O by 0.32 Å", "bonds_made": "1 Ga–O"}, "saddle": {"its_unstable_mode_moves_most": "H", "hydrogen": [{"nearest_O_Å": 1.233, "next_O_Å": 1.26, "between_those_O_Å": 2.4, "nearest_O's_metals": "Ga at 1.87 Å (5 O), Zn at 2.05 Å (4 O), In at 2.24 Å (5 O)", "Bader_charge_e": 0.61}], "atoms_within_3.5_Å_of_the_moving_H_xyz": "H 0.00 0.00 0.00; O -0.29 -1.20 0.02; O 0.76 0.93 0.37; In 1.90 -0.97 0.46; O -1.82 0.53 1.39; Ga -1.40 -1.33 1.51; In -0.45 1.99 1.76; In 2.20 2.02 -0.85; O 3.10 0.11 -0.83; Zn -0.19 -3.20 -0.40; O 1.76 -2.93 -0.29", "imaginary_wavenumber_cm⁻¹": 1223}, "end": {"hydrogen_is": "a hydroxyl", "hydrogen": [{"nearest_O_Å": 0.968, "next_O_Å": 2.39, "between_those_O_Å": 2.66, "nearest_O's_metals": "Ga at 1.94 Å (5 O), Zn at 2.06 Å (4 O), In at 2.34 Å (5 O)", "Bader_charge_e": 0.61}]}, "end_over_the_start_eV": {"r²SCAN": 0.02, "HSE06": 0.02, "DD-PBE0": 0.01, "HISS": 0.03}, "barrier_eV": {"r²SCAN": 0.69, "HSE06": 0.68, "DD-PBE0": 0.71, "HISS": 0.77, "HSE06, relaxed": 0.68}, "barrier's_range_across_methods": {"eV": 0.09, "percent_of_their_mean": 12}, "zero-point_change_eV": -0.14, "rates": {"100 °C": {"prefactor_THz": 1100.0, "log10_of_the_rate_per_second": {"r²SCAN": 5.8, "HSE06": 5.8, "DD-PBE0": 5.5, "HISS": 4.7, "HSE06, relaxed": 5.8}, "range_in_decades": 1.2, "H's_rate_over_D's": 6.6}, "250 °C": {"prefactor_THz": 220.0, "log10_of_the_rate_per_second": {"r²SCAN": 7.7, "HSE06": 7.8, "DD-PBE0": 7.5, "HISS": 6.9, "HSE06, relaxed": 7.8}, "range_in_decades": 0.8, "H's_rate_over_D's": 3.3}, "400 °C": {"prefactor_THz": 110.0, "log10_of_the_rate_per_second": {"r²SCAN": 8.9, "HSE06": 8.9, "DD-PBE0": 8.7, "HISS": 8.3, "HSE06, relaxed": 8.9}, "range_in_decades": 0.6, "H's_rate_over_D's": 2.4}}, "notes": ["At the end, relaxing in HSE06 led to another structure, with a move of 1.1 Å, so that has no value."]}, {"hop": "the proton moves to another O", "saddles_on_the_way": 2, "at_the_highest": "H turns on its O", "H_moves_Å": [2.89], "film's_change": {"furthest_move": "O by 0.49 Å"}, "saddle": {"its_unstable_mode_moves_most": "H", "hydrogen": [{"nearest_O_Å": 0.962, "next_O_Å": 2.25, "between_those_O_Å": 3.04, "nearest_O's_metals": "Ga at 1.85 Å (4 O), In at 2.12 Å (5 O)", "Bader_charge_e": 0.55}], "atoms_within_3.5_Å_of_the_moving_H_xyz": "H 0.00 0.00 0.00; O 0.59 0.41 -0.63; Zn -1.34 -1.24 1.09; O -0.84 0.43 2.05; Ga 2.30 -0.03 -0.07; O -0.71 -2.35 -0.51; In -0.27 2.33 -0.89; O -1.74 0.10 -2.27; O 2.34 -0.13 1.73; O 2.37 -1.77 -0.76; Ga -2.34 1.32 1.46; O -2.16 2.19 -0.13; O -3.08 -0.22 0.68; Ga 1.01 -3.06 -0.66", "imaginary_wavenumber_cm⁻¹": 525}, "end": {"hydrogen_is": "a hydroxyl", "hydrogen": [{"nearest_O_Å": 1.008, "next_O_Å": 1.64, "between_those_O_Å": 2.49, "nearest_O's_metals": "Ga at 1.89 Å (4 O), In at 2.18 Å (5 O), Zn at 2.22 Å (5 O)", "Bader_charge_e": 0.63}]}, "end_over_the_start_eV": {"r²SCAN": 0.14, "HSE06": 0.16, "DD-PBE0": 0.15, "HISS": 0.19, "HSE06, relaxed": 0.15}, "barrier_eV": {"r²SCAN": 0.74, "HSE06": 0.75, "DD-PBE0": 0.73, "HISS": 0.73, "HSE06, relaxed": 0.75}, "barrier's_range_across_methods": {"eV": 0.03, "percent_of_their_mean": 4}, "zero-point_change_eV": -0.02, "rates": {"100 °C": {"prefactor_THz": 29.0, "log10_of_the_rate_per_second": {"r²SCAN": 3.4, "HSE06": 3.3, "DD-PBE0": 3.7, "HISS": 3.6, "HSE06, relaxed": 3.3}, "range_in_decades": 0.4, "H's_rate_over_D's": 1.4}, "250 °C": {"prefactor_THz": 30.0, "log10_of_the_rate_per_second": {"r²SCAN": 6.3, "HSE06": 6.2, "DD-PBE0": 6.5, "HISS": 6.4, "HSE06, relaxed": 6.2}, "range_in_decades": 0.3, "H's_rate_over_D's": 1.3}, "400 °C": {"prefactor_THz": 32.0, "log10_of_the_rate_per_second": {"r²SCAN": 8.0, "HSE06": 7.9, "DD-PBE0": 8.1, "HISS": 8.0, "HSE06, relaxed": 7.9}, "range_in_decades": 0.2, "H's_rate_over_D's": 1.3}}}, {"hop": "the proton moves to another O", "saddles_on_the_way": 4, "H_moves_Å": [3.89], "film's_change": {"furthest_move": "O by 0.31 Å"}, "saddle": {"its_unstable_mode_moves_most": "H", "hydrogen": [{"nearest_O_Å": 1.229, "next_O_Å": 1.24, "between_those_O_Å": 2.39, "nearest_O's_metals": "In at 2.15 Å (5 O), In at 2.20 Å (5 O), In at 2.28 Å (5 O)", "Bader_charge_e": 0.6}], "atoms_within_3.5_Å_of_the_moving_H_xyz": "H 0.00 0.00 0.00; O 0.44 -0.81 0.81; O 0.06 1.08 -0.61; In 2.16 -0.09 -0.36; In -0.95 -0.10 2.29; Ga -0.68 2.41 0.46; O -1.99 1.53 1.39; In 0.00 1.40 -2.74; O -0.21 -0.64 -3.13; O 2.19 0.55 -2.31; In 1.10 -3.00 0.74; O -2.31 -1.52 1.77; O 2.85 1.40 0.84; O 2.62 -2.10 -0.38", "imaginary_wavenumber_cm⁻¹": 1076}, "end": {"hydrogen_is": "a hydroxyl", "hydrogen": [{"nearest_O_Å": 0.97, "next_O_Å": 2.62, "between_those_O_Å": 2.81, "nearest_O's_metals": "Ga at 1.94 Å (4 O), In at 2.26 Å (5 O), In at 2.36 Å (5 O)", "Bader_charge_e": 0.6}]}, "end_over_the_start_eV": {"r²SCAN": 0.27, "HSE06": 0.32, "DD-PBE0": 0.34, "HISS": 0.36, "HSE06, relaxed": 0.31}, "barrier_eV": {"r²SCAN": 0.75, "HSE06": 0.77, "DD-PBE0": 0.84, "HISS": 0.89, "HSE06, relaxed": 0.77}, "barrier's_range_across_methods": {"eV": 0.14, "percent_of_their_mean": 18}, "zero-point_change_eV": -0.14, "rates": {"100 °C": {"prefactor_THz": 1500.0, "log10_of_the_rate_per_second": {"r²SCAN": 5.0, "HSE06": 4.7, "DD-PBE0": 3.8, "HISS": 3.1, "HSE06, relaxed": 4.8}, "range_in_decades": 1.9, "H's_rate_over_D's": 5.4}, "250 °C": {"prefactor_THz": 350.0, "log10_of_the_rate_per_second": {"r²SCAN": 7.3, "HSE06": 7.1, "DD-PBE0": 6.4, "HISS": 5.9, "HSE06, relaxed": 7.1}, "range_in_decades": 1.4, "H's_rate_over_D's": 3.1}, "400 °C": {"prefactor_THz": 180.0, "log10_of_the_rate_per_second": {"r²SCAN": 8.6, "HSE06": 8.5, "DD-PBE0": 7.9, "HISS": 7.6, "HSE06, relaxed": 8.5}, "range_in_decades": 1.1, "H's_rate_over_D's": 2.4}}}, {"hop": "the proton moves to another O", "saddles_on_the_way": 4, "H_moves_Å": [3.93], "film's_change": {"furthest_move": "Ga by 0.42 Å", "bonds_made": "1 Ga–O"}, "saddle": {"its_unstable_mode_moves_most": "H", "hydrogen": [{"nearest_O_Å": 1.191, "next_O_Å": 1.33, "between_those_O_Å": 2.4, "nearest_O's_metals": "Ga at 2.05 Å (5 O), In at 2.13 Å (5 O), In at 2.16 Å (5 O)", "Bader_charge_e": 0.61}], "atoms_within_3.5_Å_of_the_moving_H_xyz": "H 0.00 0.00 0.00; O -0.98 -0.12 0.67; O 1.27 0.40 0.01; In 0.17 1.52 1.48; O 0.21 -2.14 -0.64; Ga -0.71 -2.14 0.92; In 2.20 -1.60 -0.14; O -0.90 3.01 0.44; In -2.97 -0.23 1.41; In 2.69 1.34 -1.37; O 0.68 0.38 3.23; O 1.21 2.79 -1.72", "imaginary_wavenumber_cm⁻¹": 1233}, "end": {"hydrogen_is": "a hydroxyl", "hydrogen": [{"nearest_O_Å": 0.971, "next_O_Å": 2.17, "between_those_O_Å": 2.66, "nearest_O's_metals": "In at 2.12 Å (5 O), In at 2.15 Å (5 O), Ga at 2.29 Å (5 O)", "Bader_charge_e": 0.62}]}, "end_over_the_start_eV": {"r²SCAN": 0.24, "HSE06": 0.25, "DD-PBE0": 0.24, "HISS": 0.26, "HSE06, relaxed": 0.25}, "barrier_eV": {"r²SCAN": 1.04, "HSE06": 1.09, "DD-PBE0": 1.14, "HISS": 1.21, "HSE06, relaxed": 1.09}, "barrier's_range_across_methods": {"eV": 0.17, "percent_of_their_mean": 15}, "zero-point_change_eV": -0.14, "rates": {"100 °C": {"prefactor_THz": 780.0, "log10_of_the_rate_per_second": {"r²SCAN": 0.9, "HSE06": 0.1, "DD-PBE0": -0.5, "HISS": -1.4, "HSE06, relaxed": 0.1}, "range_in_decades": 2.3, "H's_rate_over_D's": 6.7}, "250 °C": {"prefactor_THz": 150.0, "log10_of_the_rate_per_second": {"r²SCAN": 4.2, "HSE06": 3.6, "DD-PBE0": 3.2, "HISS": 2.5, "HSE06, relaxed": 3.6}, "range_in_decades": 1.7, "H's_rate_over_D's": 3.2}, "400 °C": {"prefactor_THz": 70.0, "log10_of_the_rate_per_second": {"r²SCAN": 6.1, "HSE06": 5.6, "DD-PBE0": 5.3, "HISS": 4.8, "HSE06, relaxed": 5.7}, "range_in_decades": 1.3, "H's_rate_over_D's": 2.4}}}]}, {"charge": "−1", "start": {"hydrogen_is": "H on metal", "hydrogen": [{"nearest_O_Å": 2.447, "its_metals": "Ga at 1.57 Å (3 O), In at 2.28 Å (4 O)", "Bader_charge_e": -0.42}]}, "search": "22 relaxations at neighbouring places, 14 NEBs and 21 saddles", "ionising": "It can give electrons to the conduction band, as it becomes a hydroxyl. In r²SCAN the lowest such way found has its top 1.12 eV over the start. That is only an upper bound, and has no rate, since the band lies well over its true edge at this k-point.", "hops": [{"hop": "H moves among the metals", "saddles_on_the_way": 2, "H_moves_Å": [3.17], "film's_change": {"furthest_move": "O by 1.70 Å", "move_over_0.5_Å": "7 O and 1 Zn", "bonds_broken": "4 Zn–O", "bonds_made": "2 In–O, 1 Ga–O and 2 Zn–O"}, "saddle": {"its_unstable_mode_moves_most": "O", "hydrogen": [{"nearest_O_Å": 2.414, "its_metals": "Ga at 1.62 Å (4 O), Zn at 1.82 Å (4 O)", "Bader_charge_e": -0.45}], "moving_O's_metals": "Zn at 2.00 Å (4 O), In at 2.01 Å (4 O), Zn at 2.03 Å (4 O), Ga at 2.33 Å (4 O)", "atoms_within_3.5_Å_of_the_moving_O_xyz": "O 0.00 0.00 0.00; Zn 0.62 0.80 1.73; In -0.52 0.94 -1.70; Zn 1.02 -1.74 0.18; Ga -1.54 -1.02 1.41; H -0.37 -2.13 1.28; O 1.80 -0.80 1.85; O -1.10 0.33 2.55; O 0.01 -2.98 -1.04; O 0.51 2.70 -1.66; O -3.15 -0.68 0.46; O -2.45 1.67 -1.36; O -0.64 -0.37 -3.25", "imaginary_wavenumber_cm⁻¹": 57}, "end": {"hydrogen_is": "H on metal", "hydrogen": [{"nearest_O_Å": 2.56, "its_metals": "Zn at 1.65 Å (3 O), Zn at 1.68 Å (3 O), In at 2.38 Å (5 O)", "Bader_charge_e": -0.46}]}, "end_over_the_start_eV": {"r²SCAN": 0.31, "HSE06": 0.41, "DD-PBE0": 0.52, "HISS": 0.64, "HSE06, relaxed": 0.4}, "barrier_eV": {"r²SCAN": 0.93, "HSE06": 0.94, "DD-PBE0": 0.99, "HISS": 1.03}, "barrier's_range_across_methods": {"eV": 0.11, "percent_of_their_mean": 11}, "zero-point_change_eV": 0.01, "rates": {"100 °C": {"prefactor_THz": 3.5, "log10_of_the_rate_per_second": {"r²SCAN": 0.0, "HSE06": -0.1, "DD-PBE0": -0.8, "HISS": -1.4}, "range_in_decades": 1.4, "H's_rate_over_D's": 1.0}, "250 °C": {"prefactor_THz": 4.1, "log10_of_the_rate_per_second": {"r²SCAN": 3.7, "HSE06": 3.6, "DD-PBE0": 3.1, "HISS": 2.7}, "range_in_decades": 1.0, "H's_rate_over_D's": 1.0}, "400 °C": {"prefactor_THz": 4.4, "log10_of_the_rate_per_second": {"r²SCAN": 5.7, "HSE06": 5.6, "DD-PBE0": 5.2, "HISS": 4.9}, "range_in_decades": 0.8, "H's_rate_over_D's": 1.0}}, "notes": ["At the saddle, a run in relaxed HSE06 failed."]}, {"hop": "from H on metal to a hydroxyl", "saddles_on_the_way": 1, "H_moves_Å": [3.76], "film's_change": {"furthest_move": "O by 0.89 Å", "move_over_0.5_Å": "2 O"}, "saddle": {"its_unstable_mode_moves_most": "H", "hydrogen": [{"nearest_O_Å": 1.312, "next_O_Å": 2.46, "between_those_O_Å": 2.94, "nearest_O's_metals": "Zn at 2.07 Å (4 O), Zn at 2.09 Å (4 O), In at 2.11 Å (4 O)", "its_metals": "Ga at 1.77 Å (3 O), In at 2.16 Å (4 O), Zn at 2.17 Å (4 O)", "Bader_charge_e": 0.05}], "atoms_within_3.5_Å_of_the_moving_H_xyz": "H 0.00 0.00 0.00; O 1.17 0.56 -0.18; Ga -1.49 -0.01 0.96; In -0.15 1.58 -1.47; Zn 1.63 -1.39 0.34; Zn 1.04 1.21 1.80; O -0.84 1.57 1.70; O 0.48 -2.38 -0.85; O 1.28 -0.78 2.20; O -0.31 0.27 -3.04; O -1.81 -1.05 2.42; O -2.07 2.39 -1.12; O -3.33 0.13 0.51; In 0.46 -1.77 -2.85; Zn -0.25 -2.06 2.74", "imaginary_wavenumber_cm⁻¹": 1326}, "end": {"hydrogen_is": "a hydroxyl", "hydrogen": [{"nearest_O_Å": 0.969, "next_O_Å": 2.09, "between_those_O_Å": 2.83, "nearest_O's_metals": "Zn at 2.06 Å (4 O), Zn at 2.10 Å (4 O), In at 2.30 Å (4 O)", "Bader_charge_e": 0.58}], "trapped_electrons": {"of_the_highest_filled_level": "Ga with 3 O has 23% (and gains 0.69 e), In with 4 O has 16% (and gains 0.40 e)", "closest_of_those_metals": "Ga–In at 2.67 Å, against 3.39 in the perfect film"}}, "end_over_the_start_eV": {"r²SCAN": -0.16, "HSE06": -0.2, "DD-PBE0": -0.14, "HISS": -0.06, "HSE06, relaxed": -0.19}, "barrier_eV": {"r²SCAN": 1.31, "HSE06": 1.38, "DD-PBE0": 1.49, "HISS": 1.61, "HSE06, relaxed": 1.37}, "barrier's_range_across_methods": {"eV": 0.29, "percent_of_their_mean": 21}, "zero-point_change_eV": -0.08, "rates": {"100 °C": {"prefactor_THz": 1700.0, "log10_of_the_rate_per_second": {"HSE06": -3.4, "DD-PBE0": -4.9, "HISS": -6.5, "HSE06, relaxed": -3.3}, "range_in_decades": 3.2, "H's_rate_over_D's": 4.5}, "250 °C": {"prefactor_THz": 480.0, "log10_of_the_rate_per_second": {"HSE06": 1.4, "DD-PBE0": 0.3, "HISS": -0.8, "HSE06, relaxed": 1.4}, "range_in_decades": 2.3, "H's_rate_over_D's": 2.3}, "400 °C": {"prefactor_THz": 300.0, "log10_of_the_rate_per_second": {"HSE06": 4.2, "DD-PBE0": 3.3, "HISS": 2.4, "HSE06, relaxed": 4.2}, "range_in_decades": 1.8, "H's_rate_over_D's": 1.9}}, "notes": ["At the saddle, in r²SCAN, the highest filled level lies over the conduction edge or within 0.3 eV of it, so in a larger cell the band may take its electrons."]}]}], "note_on_the_runs": "A run of rough relaxations has up to four, with the time of all and the steps of the longest.", "run_times": ["rough r²SCAN relaxations of a search, in our DFT code, 16 runs (169 atoms): 191 to 558 s each on 8 vCPUs (AMD EPYC).", "rough r²SCAN bands, with their saddles and descents, in our DFT code, 56 runs (169 atoms): 348 to 4,965 s each on 8 vCPUs (AMD EPYC).", "a rough r²SCAN saddle and its descents, in our DFT code, 3 runs (169 atoms): 362 to 857 s each on 4 vCPUs (AMD EPYC, Intel Xeon).", "r²SCAN saddle search and single point, in our DFT code, 7 runs (169 atoms): 280 to 1,190 s each on 8 vCPUs (AMD EPYC, AMD EPYC 9755).", "single points in HSE06, DD-PBE0, HISS, with the search for lower states, in our DFT code, 3 runs (169 atoms): 42 to 43 s each on one H100.", "HSE06 saddle search and single point, in our DFT code, 2 runs (169 atoms): 38 s each on one H100.", "r²SCAN relaxation and single point, in our DFT code, 6 runs (169 atoms): 259 to 366 s each on 8 vCPUs (AMD EPYC, AMD EPYC 9755).", "HSE06 relaxation and single point, in our DFT code (169 atoms): 27 s on one H100.", "the whole cell's rough r²SCAN force constants, by finite differences, in our DFT code, 6 runs (169 atoms): 191 to 220 s each on one H200.", "the whole cell's rough r²SCAN force constants, by finite differences, in our DFT code, 4 runs (169 atoms): 213 to 284 s each on one H100.", "single points in HSE06, DD-PBE0, HISS, with the search for lower states, in our DFT code, 9 runs (169 atoms): 42 to 107 s each on one H200.", "HSE06 saddle search and single point, in our DFT code, 3 runs (169 atoms): 41 to 47 s each on one H200.", "HSE06 relaxation and single point, in our DFT code, 5 runs (169 atoms): 23 to 28 s each on one H200.", "single points in r²SCAN, HSE06, DD-PBE0, HISS, with the search for lower states, in our DFT code, 4 runs (169 atoms): 49 to 54 s each on one H100."]}